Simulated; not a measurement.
{"formula": "NaCuNpBr6", "space_group": "P-31c", "property": "orbital make-up of the electronic states", "method": {"name": "r²SCAN+U+rVV10 (U = 3 eV on Cu), with Löwdin's projections of the states", "program": "our DFT code", "known_error": "In our tests on eleven compounds of Cr to Ni, VASP's U, which acts on other orbitals than our DFT code's, gave the d states 1 to 9 points more of the valence edge, in one made the lowest empty state another band's, and moved the d states' centre up by up to 0.4 eV and the anion's p down by up to 0.6 in the five where those were compared, while another choice of orbitals often changes a share by 10 to 60% of itself."}, "notes": ["Our DFT code projects the states on free atoms' orbitals, made orthogonal by Löwdin's method, and our own script averages over energy, so counts and shares are approximate.", "A shell's centre is the mean energy of the middle 80% of its filled states, over all its element's atoms, and its marks are the means around their 10% and 90% points. Its count includes its share of the bonds, so a formally empty shell has one too.", "Energies are from the valence-band top, and states are counted down to −12 eV, or −17 for Np 6d and Br 4p. A shell may have gaps between its marks, so its centre is a mean and needn't be a level. Weight in a distant band can pull a mark far out, and the centre too.", "The U lowers the filled states of the shell that it acts on and raises the empty ones, so these figures depend on its size.", "In reality the 5f states of Np are much changed by spin–orbit coupling and by correlation, which are left out, so their figures are only a rough guide.", "The shares of the highest filled and the lowest empty state are means over any states that are degenerate with them. Those within 0.3 eV can differ, since a flatter band nearby can outweigh that state.", "The rest of the states lies in shells that aren't named, such as most elements' outer s, or in no orbital, as between the atoms. Most metals' empty p shells aren't projected on, so their neighbours' counts and shares take in part of that weight.", "The d shell of Np is wide enough to take in part of the neighbours' states, so its weight in the filled states can be too high.", "These states are calculated without spin–orbit coupling, which would split Br 4p.", "The remaining notes are on the crystal's structure and ground state.", "A partly filled 5f shell has several states in r²SCAN, and a calculation can end in one that is up to 0.1 eV per atom above the lowest, with another gap and another ranking of the magnetic orders.", "The ground state's moments on neptunium are the spins alone, without the orbital moments that spin–orbit coupling brings. The real moments on neptunium, and their order, may be quite different, or they may vanish.", "r²SCAN puts the filled 5f levels of neptunium too high and the empty ones too low, so the real gap may be much wider than r²SCAN's, as it was by 1.5 to 2 eV in our tests of three dioxides.", "r²SCAN+U+rVV10 can choose the wrong magnetic order, or give one to a crystal that really has none."], "caution": "The crystal's structure or ground state is in some doubt; see the notes after the results.", "values": {"filled_shells": {"Cu 3d": {"electrons_per_atom": 9.9, "centre_eV": -1.21, "lower_mark_eV": -2.9, "upper_mark_eV": -0.1}, "Np 6d": {"electrons_per_atom": 2.2, "centre_eV": null, "lower_mark_eV": null, "upper_mark_eV": -2.0}, "Np 5f": {"electrons_per_atom": 3.9, "centre_eV": -1.28, "lower_mark_eV": -2.4, "upper_mark_eV": -0.7}, "Br 4p": {"electrons_per_atom": 5.4, "centre_eV": -2.55, "lower_mark_eV": -3.8, "upper_mark_eV": -1.1}}, "shares_within_0.3_eV_of_the_valence_band_top_percent": {"Cu 3d": 55, "Br 4p": 39, "Np 5f": 3, "Np 6d": 1, "the rest": 2}, "shares_within_0.3_eV_of_the_conduction_band_bottom_percent": {"Np 5f": 86, "Br 4p": 12, "Cu 3d": 1, "the rest": 1}, "shares_of_the_highest_filled_state_percent": {"Cu 3d": 51, "Br 4p": 43, "Np 5f": 4, "Np 6d": 1, "the rest": 1}, "shares_of_the_lowest_empty_state_percent": {"Np 5f": 87, "Br 4p": 10, "the rest": 2}, "other_spins_edge_below_the_valence_band_top_eV": 0.1, "other_spins_edge_above_the_conduction_band_bottom_eV": 0.64, "top_and_bottom_have_opposite_spins": false}, "structure": {"cell": {"a": 6.817, "c": 13.062}, "sites": [["Na", "2b", 0, 0, 0], ["Cu", "2c", "1/3", "2/3", 0.25], ["Np", "2d", "2/3", "1/3", 0.25], ["Br", "12i", 0.0098, 0.3546, 0.1288]], "relaxed_in": "r²SCAN+U+rVV10 (U = 3 eV on Cu)", "starting_structure": "a calculated one from the Alexandria database"}, "ground_state": {"method": "r²SCAN+U+rVV10", "program": "our DFT code", "energy_above_hull_meV_per_atom": 22, "magnetic_order": "ferromagnetic", "kind_of_order_is_decided_in_this_method": false}, "notes_on_the_results": {"notes": ["Part of Np 6d lies far down, among the s bands, which pull its lower mark down to −14.7 eV, and can pull its centre too, which comes out at −4.89 eV, so neither is given as a value.", "The remaining notes are on the crystal's structure and ground state.", "The magnetic order is undecided, since the lowest states are too close to rank with confidence.", "The gap depends on the order: in r²SCAN+U+rVV10 and on the same k-points, another state, with opposed spins and no net moment, has a gap that is 0.07 eV wider."]}, "run_times": {"this_property": ["Our DFT code, r²SCAN+U+rVV10 single point with density of states (18 atoms, 75 k-points, 500-point k-mesh for the density of states, spin-polarised): 2.0 min on 16 vCPUs (Intel Xeon)."]}}